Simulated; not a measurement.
{"formula": "CuGaS2", "space_group": "I-42d", "property": "relaxed structure and ground state", "method": {"name": "revPBE", "program": "dft", "in_general": "The crystal is relaxed with density functional theory in a plane-wave PAW code, using revPBE, a GGA functional, with spin. DFT starts from a learned potential's guess (PET-MAD or PET-OMat) where that lies near the starting structure, and from the starting structure too where the guess goes far. A few collinear magnetic orders are tried wherever a moment survives, and the relaxation keeps the starting symmetry unless such an order lowers it. All this is at 0 K, for perfectly ordered crystals, without zero-point energy, spin–orbit coupling, a Hubbard U or long-range dispersion forces."}, "structure": {"cell": {"a": 5.417, "c": 10.72}, "sites": [["Cu", "4a", 0, 0, 0], ["Ga", "4b", 0, 0, 0.5], ["S", "8d", 0.2494, 0.25, 0.125]], "relaxed_in": "revPBE", "starting_structure": "a measured one from the Crystallography Open Database", "before_relaxation": {"space_group": "I-42d", "cell": {"a": 5.347, "c": 10.474}, "sites": [["Cu", "4a", 0, 0, 0], ["Ga", "4b", 0, 0, 0.5], ["S", "8d", 0.2538, 0.25, 0.125]]}}, "values": {"volume_Å3_per_atom": 19.66, "density_g_per_cm3": 4.17, "formation_energy_eV_per_atom": -0.535, "band_gap_eV": 0.6, "least_direct_gap_eV": 0.6, "magnetic_order": "none"}, "measured": ["Measured at an unlisted temperature: a = 5.347 Å and c = 10.474 Å (Abrahams and Bernstein, The Journal of Chemical Physics, 1973; COD 9009886). The relaxed volume is 5.0% larger. In the measured cell, the relaxed fractional coordinates put every atom within 0.03 Å of its measured place."], "notes_on_the_results": {"notes": ["Relaxed CuGaS₂: space group I-42d, 8 atoms in the primitive cell, 19.66 Å³ per atom, 4.17 g/cm³", "Neighbours: Cu has 4 S at 2.34 Å [CuS₄ tetrahedron]. Ga has 4 S at 2.34 Å [GaS₄ tetrahedron]. S has 2 Cu at 2.34 Å and 2 Ga at 2.34 Å. The shortest Cu–Cu distance is 3.81 Å, Cu–Ga 3.81 Å and Ga–Ga 3.81 Å.", "Formation energy: −0.535 eV per atom, from fcc Cu (space group Fm-3m), α-Ga (space group Cmce) and orthorhombic S₈ (space group Fddd).", "Magnetism: no moments survive from a start with parallel spins.", "Band gap (revPBE): 0.60 eV, direct, at Γ."]}, "run_times": {"this_calculation": ["revPBE single point, 3 runs (8 atoms): from 6 s (256 k-points) to 7 s (75 k-points, spin-polarised) on 4 vCPUs (AMD EPYC), summing to 19 s.", "revPBE relaxation (8 atoms, 147 k-points, 5 steps): 18 s on 4 vCPUs (Intel Xeon).", "revPBE single point with band energies, 2 runs (8 atoms, 147 k-points): 12 s (bands at 90 k-points) and 15 s (bands at 3 k-points) on 4 vCPUs.", "Together these used 4.3 vCPU-minutes."]}}